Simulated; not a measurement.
{"formula": "Ba6TeSe5", "space_group": "C2/m", "property": "refractive index and optical absorption", "method": {"name": "r²SCAN+rVV10 by independent particles, moved to HSE06's gap, without excitons, local fields, phonons or spin–orbit coupling", "program": "dft", "known_error": "In our tests on 54 crystals with direct gaps over 1.2 eV, it missed the refractive index measured below the gap by 3% on average, while Abbe numbers were about a quarter too high, and absorption near the edge was often only half the measured."}, "notes": ["The onsets share the error of HSE06's gap. In our tests on 150 semiconductors to which it gave 1 to 4 eV, HSE06 missed the measured gap by 0.3 eV on average, and was up to about 1 eV too narrow in ionic ones.", "Coordinates of k are in the reciprocal axes of the conventional cell.", "The remaining notes are on the crystal's structure and ground state.", "The gap in r²SCAN+rVV10 is typically 20 to 30% too narrow, by our tests.", "With spin–orbit coupling a gap in r²SCAN+rVV10 is usually too narrow, so it needn't be nearer the real one than the gap without."], "caution": "Some of these results are doubtful; see the notes after them.", "values": {"refractive_index_at_long_wavelengths": 2.22, "electronic_permittivity": 4.91, "refractive_index_at_589_nm": 2.36, "birefringence_at_long_wavelengths": 0.001, "birefringence_at_589_nm": 0.001, "abbe_number": 9.4, "onset_of_direct_absorption_at_1_per_μm_eV": 2.9, "onset_above_band_gap_eV": 0.25, "onset_of_direct_absorption_at_10_per_μm_eV": 3.2, "direct_absorption_at_589_nm_per_μm": 0, "efficiency_of_an_ideal_solar_cell_0.5_μm_thick_by_direct_absorption_percent": 5.2}, "structure": {"cell": {"a": 8.182, "b": 14.168, "c": 8.178, "beta": 109.5}, "sites": [["Ba", "4i", 0.2577, 0, 0.7442], ["Ba", "8j", 0.2435, 0.3284, 0.7458], ["Te", "2a", 0, 0, 0], ["Se", "2d", 0, 0.5, 0.5], ["Se", "4g", 0, 0.3331, 0], ["Se", "4h", 0, 0.1647, 0.5]], "relaxed_in": "r²SCAN+rVV10", "starting_structure": "a calculated one from the Alexandria database"}, "ground_state": {"method": "r²SCAN+rVV10", "program": "dft", "energy_above_hull_meV_per_atom": 11, "magnetic_order": "none"}, "notes_on_the_results": {"notes": ["Every transition is moved up by 0.49 eV, which makes the least direct gap 2.89 eV, as in HSE06. The band gap in HSE06 is 2.65 eV, and without phonons nothing is absorbed between the two.", "The transition across r²SCAN+rVV10's least direct gap, at the zone-boundary point k = (0.5, 0.5, −0.5), is allowed: its Kane energy 2|p|²/m is 2.22 eV, as a mean over polarisations. That is summed over the 2 transitions within about 0.03 eV of the lowest.", "The polarisations' onsets lie close together: their spread, from where one reaches 1 per μm to where all do, is 0.02 eV.", "Up to 10 eV, the mean ε₂, smoothed, has a peak of 7.8 at 6.5 eV.", "Sunlight (AM1.5G) offers 4.5 mA/cm² above the band gap of 2.65 eV, of which a film 500 nm thick on a mirror, with no reflection at its front, absorbs 2.4 by direct transitions. With only the radiative loss of a perfect absorber with that gap, a film's efficiency would be 5.2%.", "Spin–orbit coupling, which is left out, narrows the least direct gap by 0.19 eV, and may move the onsets by as much. The Abbe number would be lower, with the edge so near to blue light."]}, "run_times": {"this_property": ["HSE06 single point with band energies, 2 runs (12 atoms, 3×3×3 k-mesh): 27 s (bands at 1 k-point) and 30 s (bands at 5 k-points) on 16 vCPUs (AMD EPYC).", "r²SCAN+rVV10 single point with independent-particle optics, 2 runs (12 atoms, 36 k-points): 43 s (1 k-point for the optics, 56 empty bands) and 15 min (106 empty bands) on 4 vCPUs (AMD EPYC).", "Together these used 78 vCPU-minutes."]}}